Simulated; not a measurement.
{"property": "migration barrier of a dopant or an impurity", "host": "ZrO2", "host_structure": "monoclinic", "guest": "Sn", "defect": "interstitial Sn", "charge": 4, "unpaired_electrons": 0, "choice_of_charge": "A rough first look in r²SCAN tried the charges +4, +2 and 0. This one was taken as the lowest of those over part of the gap. It needn't be the stable one at a given Fermi level.", "definition": "The highest point of the lowest path that was found on which the guest can travel without end in at least one direction, counted from the defect's lowest form (a form is a relaxed local minimum), at a fixed charge and spin. As for diffusion in equilibrium, the path needn't pass through that form, though a guest that starts there has to get out of it first. The guest may take a host atom's site while that atom stays beside it (within 3.3 Å for the lowest form, unless the path has a lower one, and about 4.7 Å on the way, or 0.3 Å more in the larger cell). It leaves out the energy to form the defect, and any trapping at others.", "method": "Plane-wave PAW DFT in our DFT code, on the host's r²SCAN lattice, with the supercell fixed and all atoms free. Forms were relaxed from many starts and joined by climbing-image elastic bands, in r²SCAN at 420 eV, in 96 sites with one mean-value k-point. The search then went on from its low forms and hops in 240 sites with the Γ point. In all it took 183 relaxations and 137 bands in r²SCAN. r²SCAN's barrier is from single points on the deciding structures, at 520 eV with one mean-value k-point. HSE06's adds to each of those the change from r²SCAN to HSE06 in the 96-site cell, where both relaxed the forms and the bands. HSE06 had no search of its own. The barrier has no spin polarisation. Single points at 420 eV, with the searches' k-points, then tested the lowest form and the highest saddle against r²SCAN's triplet and, if that lay under 2.5 eV above, against a start with opposite spins. Warnings about magnetism can come from those. A charged cell has a uniform background, and no correction, which would nearly cancel in a barrier. There is no zero-point, thermal, spin–orbit or added dispersion term.", "known_errors": "Against measured barriers of interstitials, r²SCAN missed 13 in covalent semiconductors, mostly silicon, by 0.11 eV on average (at worst 0.75 too low); 5 of H, Li and He in TiO₂, SnO₂ and In₂O₃ by 0.42 eV on average (at worst 1.15 too low); and 10 loosely measured ones, most in nitrides, by 0.43 eV on average (at worst 1.15 too low). HSE06 did about as well. None was of a halogen or in HfO₂, ZrO₂ or Al₂O₃, and a measured barrier can include trapping or be along a harder direction. The search can miss a lower form or path. A second one, with other random starts and twice the effort, moved 3 of 97 barriers by over 0.1 eV. VASP, on the same structures, came within 0.02 eV of 18 r²SCAN barriers of closed-shell defects in hosts with a gap, on average, and 0.11 at worst.", "migration_barrier_eV": {"r2SCAN": 2.27, "HSE06": 2.05}, "r2SCAN_barrier_is_for_travel": "along [1 0 1]", "directions": {"about": "These are r²SCAN's as relaxed, and those by extent count from form A. Directions and planes are in the conventional cell, and stand for their equivalents, which together may span more dimensions than one path does. All but the lowest had a lighter search, and so are upper bounds.", "r2SCAN_barriers_by_extent_of_travel_eV": {"along [1 0 1]": 2.27, "in all three dimensions": 2.44}}, "path": {"about": "Structures and energies here are r²SCAN's as relaxed, before the final single points, and energies count from form A. A letter stands for all of a form's copies by symmetry, and a hop may be taken either way. Up to five of the lowest forms are listed, with those on the path. Other atoms than those named may lie well off their sites.", "forms": {"A": {"r2SCAN_energy_eV": 0.0, "is": "Sn between the sites. Nearest to the guest are 5 O at 1.97 to 2.07 Å."}, "B": {"r2SCAN_energy_eV": 0.37, "is": "Sn 0.6 Å from a site of Zr, with a displaced Zr atom 2.7 Å from it. Nearest to the guest are 6 O at 1.96 to 2.31 Å."}, "C": {"r2SCAN_energy_eV": 0.51, "is": "Sn on a site of Zr, with a displaced Zr atom 3.2 Å from it. Nearest to the guest are 6 O at 1.98 to 2.25 Å."}, "D": {"r2SCAN_energy_eV": 0.76, "is": "Sn 0.4 Å from a site of Zr, with a displaced Zr atom 2.9 Å from it. Nearest to the guest are 7 O at 2.02 to 2.36 Å."}, "E": {"r2SCAN_energy_eV": 0.8, "is": "Sn on a site of Zr, with a displaced Zr atom 3.0 Å from it. Nearest to the guest are 7 O at 2.00 to 2.27 Å."}, "F": {"r2SCAN_energy_eV": 1.82, "is": "Sn between the sites. Nearest to the guest are 6 O at 1.97 to 2.19 Å."}}, "hops": [{"hop": 1, "between": ["B", "A"], "largest_moves": "Sn by 3.1 Å and Zr by 2.1 Å", "r2SCAN_energies_along_it_eV": [0.37, 0.75, 0.98, 1.8, 2.27, 2.26, 0.97, 0.34, 0.0], "is_the_highest": true}, {"hop": 2, "between": ["F", "B"], "largest_moves": "Sn by 2.5 Å", "r2SCAN_energies_along_it_eV": [1.82, 1.89, 1.93, 2.06, 1.96, 1.43, 0.96, 0.52, 0.37]}, {"hop": 3, "between": ["A", "F"], "largest_moves": "Zr by 1.5 Å and Sn by 1.2 Å", "r2SCAN_energies_along_it_eV": [0.0, 0.16, 0.33, 0.53, 0.96, 1.67, 2.03, 1.9, 1.82]}, {"hop": 4, "between": ["A", "A"], "largest_moves": "Sn by 0.6 Å", "r2SCAN_energies_along_it_eV": [0.0, 0.01, 0.01, 0.01, 0.0]}], "a_sequence_of_hops_that_repeats": [1, 2, 3, 4], "at_the_highest_saddle": "Nearest to the guest are 4 O at 1.91 to 2.05 Å."}, "r2SCAN_as_relaxed_by_sites_in_the_supercell_eV": {"96": 2.42, "240": 2.27, "96, for the larger cell's form and saddle": 2.41}, "structures": {"about": "The cells are the host's r²SCAN ones. The atoms are those within 4.5 Å of the guest, in Å from it, as r²SCAN relaxed them. The saddle needn't lie beside the lowest form.", "space_group": "P2_1/c (14)", "conventional_cell_ang": [[5.154, 0.0, 0.0], [0.0, 5.226, 0.0], [-0.872, 0.0, 5.259]], "supercell_ang": [[-3.41, 10.451, -10.518], [3.41, 10.451, 10.518], [14.59, 0.0, 5.259]], "lowest_form": ["Sn 0.00 0.00 0.00", "O 0.22 0.99 -1.68", "O 0.83 -1.59 -0.82", "O 0.31 -0.71 1.83", "O -0.30 1.77 0.91", "O -1.85 -0.93 0.18", "Zr -1.82 0.47 1.96", "O 2.49 1.32 -0.06", "Zr 2.29 -0.09 -1.67", "O -2.64 1.47 0.04", "Zr -1.12 2.72 -1.03", "Zr 1.61 -2.40 1.21", "O -1.61 -1.20 -2.41", "Zr -1.03 -2.80 -1.08", "O 3.11 -1.17 0.15", "O -0.20 -3.32 0.86", "Zr 1.51 3.00 1.21", "Zr -3.27 -0.02 -1.47", "O 2.12 1.48 2.58", "O 1.25 -0.71 -3.38", "O -2.09 1.52 -2.62", "O 0.68 3.60 -0.71", "Zr -0.56 0.34 -3.69", "O -0.74 1.06 3.56", "Zr 1.07 -0.06 3.84", "O 2.60 -1.23 2.81", "O -2.58 -1.17 2.89", "Zr 3.73 0.34 1.60", "O 3.07 1.49 -2.71"], "highest_saddle": ["Sn 0.00 0.00 0.00", "O -1.17 -1.32 0.72", "O -1.41 1.38 -0.27", "O 0.98 1.20 1.26", "O 1.17 1.07 -1.30", "O 1.75 -1.37 -1.00", "O -0.55 -1.78 -1.81", "O 1.43 -1.60 1.48", "Zr 2.79 -0.10 0.51", "Zr 0.29 -2.84 0.02", "Zr 0.31 2.87 -0.01", "Zr 0.72 -0.47 -2.86", "Zr -2.96 -0.06 0.47", "O -1.98 0.67 2.26", "O -1.02 0.70 -2.98", "O -3.39 -1.50 -0.98", "Zr -2.24 2.17 -2.24", "Zr -0.96 -0.21 3.73", "O -0.54 3.34 -1.87", "O 3.65 1.51 -0.33", "O -1.45 -3.80 -0.32", "O 3.30 0.64 2.36", "O -3.80 1.05 -1.18", "O -1.38 -2.11 3.33", "O 0.54 1.13 4.07", "Zr 2.10 2.17 3.05", "O 1.40 3.70 1.66", "Zr 2.96 2.16 -2.24", "O 1.87 3.77 -1.00", "O -0.97 4.14 0.76", "Zr -2.23 -3.04 -2.19", "O 1.82 1.10 -3.89", "O -3.81 -1.57 1.67"]}, "warnings_in_any_run_including_those_set_aside": {"cutoff_below_recommended": "The cutoff of 420 eV is below the recommended 500 eV.", "changed_orbitals": "An atom's p, d or f electrons moved to other orbitals or atoms between two SCF runs.", "neb_end_point": "The first end point is at least 1.485 eV higher than another geometry on the same side of the energy maximum, so the barrier from this end point is underestimated."}, "run_times": ["a first look at one charge, with several r²SCAN relaxations side by side, in our DFT code (97 atoms): 211 s on 16 vCPUs (AMD EPYC).", "a stretch of the search, which is many r²SCAN relaxations and elastic bands, in our DFT code, 4 runs (97 to 241 atoms): 2,737 to 6,428 s each on 16 vCPUs (AMD EPYC).", "r²SCAN single point, in our DFT code, 2 runs (97 atoms): 23 to 24 s each on 16 vCPUs (AMD EPYC).", "r²SCAN single point, at the higher cutoff and on the finer mesh, in our DFT code, 3 runs (241 atoms): 66 to 70 s each on 16 vCPUs (AMD EPYC).", "relaxations in r²SCAN and then in HSE06, in our DFT code (97 atoms): 90 s on 16 vCPUs (AMD EPYC).", "elastic bands in r²SCAN and then in HSE06, with their ends' relaxations, in our DFT code, 2 runs (97 atoms): 485 to 642 s each on 16 vCPUs (AMD EPYC).", "HSE06 single point, in our DFT code (97 atoms): 57 s on 16 vCPUs (AMD EPYC).", "r²SCAN single points that test a closed shell against spin-polarised states, in our DFT code, 3 runs (97 to 241 atoms): 59 to 182 s each on 16 vCPUs (AMD EPYC)."]}